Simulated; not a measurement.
{"formula": "Y4Bi3Sb", "space_group": "P2/c", "property": "Mössbauer parameters", "of": {"nucleus": "121Sb"}, "method": {"name": "r²SCAN+rVV10", "program": "dft", "known_error": "In our tests its isomer shifts missed 16 measured ones by 0.5 mm/s on average, and its quadrupole couplings missed 83 measured ones of various elements, three of them Sb's, by 10% in the median."}, "notes": ["The parameters are for atoms at rest. Velocities are for the γ ray of 37.13 keV. The coupling is eQVzz, for the ground level's tabulated quadrupole moment Q of −543 mb (Stone, IAEA, INDC(NDS)-0833, 2021).", "The isomer shift is against InSb, from the density at the nucleus by a straight line that is fitted to the measured shifts of 16 sites. In our tests that line put InSb itself at +0.47 mm/s, and not at zero. How well it ranks similar crystals hasn't been tested.", "Spin–orbit coupling is left out, which can move the gradients at and beside Bi and Sb. In our tests it moved some heavy elements' by next to nothing, and Bi's in Bi₂Se₃ by over half."], "caution": "Some of these results are doubtful; see the notes after them.", "values": {"sites": {"Sb": {"isomer_shift_mm_per_s": 1.51, "quadrupole_coupling_mm_per_s": 0.08}}}, "structure": {"cell": {"a": 7.674, "b": 8.86, "c": 7.673, "beta": 109.48}, "sites": [["Y", "4g", 0.2513, 0.1272, 0.0022], ["Y", "4g", 0.2538, 0.3771, 0.4996], ["Bi", "2e", 0, 0.1251, 0.25], ["Bi", "2e", 0, 0.6248, 0.25], ["Bi", "2f", 0.5, 0.8748, 0.25], ["Sb", "2f", 0.5, 0.3752, 0.25]], "relaxed_in": "r²SCAN+rVV10", "starting_structure": "a calculated one from the Alexandria database"}, "ground_state": {"method": "r²SCAN+rVV10", "program": "dft", "energy_above_hull_meV_per_atom": 1, "magnetic_order": "none"}, "notes_on_the_results": {"notes": ["At Sb, a coarser mesh of k-points changes the quadrupole coupling by 0.04 mm/s.", "So its gradient, in 10²¹ V/m², isn't given as a value: Vzz = −0.185 at 43° to its shortest bond (to Y) and η = 0.07.", "By Löwdin's projections, Sb's valence shell holds 1.54 s and 4.03 p electrons, of which the p orbital along the axis of Vzz holds 1.35 electrons, and the two across it 1.34 each on average. These counts move charge from anions to cations, so they compare only between sites with like neighbours, and to about 0.03 electron. In our tests an imbalance of under 0.2 electron followed the gradient poorly. In a few test crystals an s electron was worth about −19 mm/s of shift, and a p electron +1.", "The remaining notes are on the crystal's structure and ground state.", "Spin–orbit coupling takes the ground state's density of states at the Fermi level from 0.11 to 0.14 per eV per atom."]}, "run_times": {"this_property": ["r²SCAN+rVV10 single point with electric field gradients, 2 runs (16 atoms): 36 s (392 k-points) and 38 s (192 k-points) on 16 vCPUs (AMD EPYC).", "r²SCAN+rVV10 single point (16 atoms, 192 k-points): 31 s on 16 vCPUs (AMD EPYC).", "Together these used 28 vCPU-minutes."]}}